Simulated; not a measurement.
{"formula": "FeHfCl6", "space_group": "C2/c", "property": "orbital make-up of the electronic states", "method": {"name": "r²SCAN+U+rVV10 (U = 2.5 eV on Fe), with Löwdin's projections of the states", "program": "our DFT code", "known_error": "In our tests on eleven compounds of Cr to Ni, VASP's U, which acts on other orbitals than our DFT code's, gave the d states 1 to 9 points more of the valence edge, in one made the lowest empty state another band's, and moved the d states' centre up by up to 0.4 eV and the anion's p down by up to 0.6 in the five where those were compared, while another choice of orbitals often changes a share by 10 to 60% of itself."}, "notes": ["Our DFT code projects the states on free atoms' orbitals, made orthogonal by Löwdin's method, and our own script averages over energy, so counts and shares are approximate.", "A shell's centre is the mean energy of the middle 80% of its filled states, over all its element's atoms, and its marks are the means around their 10% and 90% points. Its count includes its share of the bonds, so a formally empty shell has one too.", "Energies are from the valence-band top, and states are counted down to −12 eV, or −17 for Hf 5d and Cl 3p. A shell may have gaps between its marks, so its centre is a mean and needn't be a level. Weight in a distant band can pull a mark far out, and the centre too.", "The U lowers the filled states of the shell that it acts on and raises the empty ones, so these figures depend on its size.", "The shares of the highest filled and the lowest empty state are means over any states that are degenerate with them. Those within 0.3 eV can differ, since a flatter band nearby can outweigh that state.", "The rest of the states lies in shells that aren't named, such as most elements' outer s, or in no orbital, as between the atoms. Most metals' empty p shells aren't projected on, so their neighbours' counts and shares take in part of that weight.", "These states are calculated without spin–orbit coupling, which would split Hf 5d.", "The remaining notes are on the crystal's structure and ground state.", "The crystal's structure is within 0.1 Å of space group P-31c.", "In our tests on five chlorides and bromides, the gap in r²SCAN with a U was up to 1.5 eV too narrow.", "r²SCAN+U+rVV10 can choose the wrong magnetic order, or give one to a crystal that really has none.", "With a U, an order of the d orbitals can distort a crystal far more than it really does."], "caution": "The crystal's structure or ground state is in some doubt; see the notes after the results.", "values": {"filled_shells": {"Fe 3d": {"electrons_per_atom": 6.2, "centre_eV": -3.49, "lower_mark_eV": -5.2, "upper_mark_eV": -0.3}, "Hf 5d": {"electrons_per_atom": 2.4, "centre_eV": null, "lower_mark_eV": null, "upper_mark_eV": -2.3}, "Cl 3p": {"electrons_per_atom": 5.4, "centre_eV": -2.65, "lower_mark_eV": -4.3, "upper_mark_eV": -1.3}}, "shares_within_0.3_eV_of_the_valence_band_top_percent": {"Fe 3d": 84, "Cl 3p": 15, "Hf 5d": 1, "the rest": 1}, "shares_within_0.3_eV_of_the_conduction_band_bottom_percent": {"Fe 3d": 64, "Hf 5d": 23, "Cl 3p": 8, "the rest": 4}, "shares_of_the_highest_filled_state_percent": {"Fe 3d": 80, "Cl 3p": 18, "Hf 5d": 1, "the rest": 1}, "shares_of_the_lowest_empty_state_percent": {"Fe 3d": 61, "Hf 5d": 26, "Cl 3p": 8, "the rest": 6}}, "structure": {"cell": {"a": 6.262, "b": 10.839, "c": 11.688, "beta": 90.21}, "sites": [["Fe", "4e", 0, 0.0005, 0.25], ["Hf", "4e", 0, 0.3363, 0.25], ["Cl", "8f", 0.1467, 0.1691, 0.3695], ["Cl", "8f", 0.1721, 0.4893, 0.3724], ["Cl", "8f", 0.1773, 0.1581, 0.8695]], "relaxed_in": "r²SCAN+U+rVV10 (U = 2.5 eV on Fe)", "starting_structure": "a measured one from the Crystallography Open Database"}, "ground_state": {"method": "r²SCAN+U+rVV10", "program": "our DFT code", "energy_above_hull_meV_per_atom": 0, "magnetic_order": "antiferromagnetic", "kind_of_order_is_decided_in_this_method": false}, "notes_on_the_results": {"notes": ["Part of Hf 5d lies far down, among the s bands, which pull its lower mark down to −14.9 eV, and can pull its centre too, which comes out at −4.81 eV, so neither is given as a value.", "The remaining notes are on the crystal's structure and ground state.", "The crystal's relaxation began in space group P-31c with 16 atoms in the primitive cell, and didn't keep that symmetry.", "The magnetic order is undecided, since the lowest states are too close to rank with confidence.", "The electrons with a U may settle in several states, and this is the lowest that a search found in this cell."]}, "run_times": {"this_property": ["Our DFT code, r²SCAN+U+rVV10 single point with density of states (16 atoms, 75 k-points, 500-point k-mesh for the density of states, spin-polarised): 4.2 min on 16 vCPUs (AMD EPYC)."]}}